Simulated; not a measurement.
{"formula": "MgPd2Sb2", "space_group": "Pmmn", "property": "plasma frequency and Fermi velocity", "method": {"name": "r²SCAN", "program": "The DFT code and BoltzTraP2 26.3.1", "known_error": "In our tests on 28 metals, its plasma frequencies missed the measured ones by 13% in the median and were mostly too high, most of all in the magnets Fe and FeSn, at 1.7 and 2.6 times the measured."}, "notes": ["BoltzTraP2 interpolated the bands from 1200 irreducible k-points. The sums over the Fermi surface are at 300 K, without spin–orbit coupling. The plasma frequency is Drude's, unscreened. All electrons are taken to have one mean free path λ, which isn't calculated. Correlations that make electrons heavier are left out."], "structure": {"origin_choice": 2, "cell": {"a": 4.516, "b": 4.649, "c": 9.734}, "sites": [["Mg", "2a", 0.25, 0.25, 0.1718], ["Pd", "2b", 0.25, 0.75, 0.3337], ["Pd", "2b", 0.25, 0.75, 0.9915], ["Sb", "2a", 0.25, 0.25, 0.4882], ["Sb", "2a", 0.25, 0.25, 0.8378]], "relaxed_in": "r²SCAN", "starting_structure": "a calculated one from the Alexandria database"}, "values": {"plasma_frequency_eV": 4.26, "rms_fermi_velocity_1e5_m_per_s": 5.23, "resistivity_times_mean_free_path_1e-16_ohm_m2": 16.3, "lowest_plasma_frequency_eV": 3.66, "highest_plasma_frequency_eV": 4.57, "resistivity_times_mean_free_path_along_best_axis_1e-16_ohm_m2": 14.4, "resistivity_times_mean_free_path_along_worst_axis_1e-16_ohm_m2": 20.1}, "ground_state": {"method": "r²SCAN", "program": "dft", "energy_above_hull_meV_per_atom": 119, "magnetic_order": "none"}, "notes_on_the_results": {"notes": ["The plasma frequency is 4.57 eV along a, 4.47 along b and 3.66 along c, with a root mean square of 4.26. On their own k-mesh, these sums have 0.52 states per eV and atom at the Fermi level.", "The resistivity times λ is 14.4 × 10⁻¹⁶ Ω m² along a, 15.3 along b and 20.1 along c, with a harmonic mean of 16.3."]}, "run_times": {"this_property": ["r²SCAN single point with band energies, 7 runs (10 atoms, 216 k-points): from 9 s (bands at 75 k-points) to 40 s (bands at 1,200 k-points) on 16 vCPUs (AMD EPYC), summing to 2.6 min.", "BoltzTraP2, band interpolation and Boltzmann transport, 4 runs (10 atoms, 7 bands): from 5 s (448 irreducible k-points) to 13 s (1,200 irreducible k-points) on 4 vCPUs (AMD EPYC), summing to 31 s.", "Together these used 44 vCPU-minutes."]}}